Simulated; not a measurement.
{"formula": "C6H8N2O", "space_group": "P2_1/c", "property": "orbital make-up of the electronic states", "method": {"name": "r²SCAN+rVV10, with Löwdin's projections of the states", "program": "our DFT code", "known_error": "In our tests on 61 crystals, our DFT code and VASP agreed within 0.05 eV on a centre and 1 point on a share nine times in ten, but another choice of orbitals often changes a share by 10 to 60% of itself, and typically moves a centre by 0.1 eV, or by 0.3 for an early metal's d and 0.7 for a metal's p."}, "notes": ["Our DFT code projects the states on free atoms' orbitals, made orthogonal by Löwdin's method, and our own script averages over energy, so counts and shares are approximate.", "A shell's centre is the mean energy of the middle 80% of its filled states, over all its element's atoms, and its marks are the means around their 10% and 90% points. Its count includes its share of the bonds, so a formally empty shell has one too.", "What a shell has below the lowest energy that is counted, as in the 2s bands of N, O and F, is left out, so its count can be short.", "Energies are from the valence-band top, and states are counted down to −12 eV. A shell may have gaps between its marks, so its centre is a mean and needn't be a level. Weight in a distant band can pull a mark far out, and the centre too.", "The shares of the highest filled and the lowest empty state are means over any states that are degenerate with them. Those within 0.3 eV can differ, since a flatter band nearby can outweigh that state.", "The rest of the states lies in shells that aren't named, such as most elements' outer s, or in no orbital, as between the atoms.", "The remaining notes are on the crystal's structure and ground state.", "In a crystal of molecules, the gap in r²SCAN+rVV10 was typically 35 to 45% narrower than by G₀W₀ in our tests."], "structure": {"cell": {"a": 6.864, "b": 4.641, "c": 18.682, "beta": 93.49}, "sites": [["C", "4e", 0.0202, 0.1852, 0.3934], ["C", "4e", 0.0414, 0.1616, 0.8295], ["C", "4e", 0.2068, 0.2075, 0.7929], ["C", "4e", 0.3159, 0.5425, 0.8833], ["C", "4e", 0.3479, 0.0967, 0.3195], ["C", "4e", 0.4579, 0.7425, 0.4173], ["H", "4e", 0.0711, 0.512, 0.6895], ["H", "4e", 0.1364, 0.656, 0.017], ["H", "4e", 0.2257, 0.6055, 0.5823], ["H", "4e", 0.2265, 0.092, 0.7434], ["H", "4e", 0.2885, 0.0983, 0.6024], ["H", "4e", 0.3905, 0.5288, 0.4141], ["H", "4e", 0.4785, 0.0547, 0.2916], ["H", "4e", 0.4819, 0.7061, 0.9746], ["O", "4e", 0.3635, 0.2258, 0.1162], ["N", "4e", 0.148, 0.711, 0.0704], ["N", "4e", 0.1559, 0.4995, 0.9198]], "relaxed_in": "r²SCAN+rVV10", "starting_structure": "a measured one from the Crystallography Open Database"}, "values": {"filled_shells": {"C 2p": {"electrons_per_atom": 2.7, "centre_eV": -5.08, "lower_mark_eV": -9.1, "upper_mark_eV": -1.1}, "H 1s": {"electrons_per_atom": 0.6, "centre_eV": -6.06, "lower_mark_eV": -9.5, "upper_mark_eV": -2.7}, "O 2p": {"electrons_per_atom": 4.7, "centre_eV": -4.05, "lower_mark_eV": -8.2, "upper_mark_eV": -1.4}, "N 2p": {"electrons_per_atom": 3.9, "centre_eV": -4.47, "lower_mark_eV": -9.3, "upper_mark_eV": -0.7}}, "shares_within_0.3_eV_of_the_valence_band_top_percent": {"C 2p": 58, "N 2p": 34, "O 2p": 3, "H 1s": 2, "the rest": 2}, "shares_within_0.3_eV_of_the_conduction_band_bottom_percent": {"C 2p": 67, "N 2p": 22, "H 1s": 4, "the rest": 7}, "shares_of_the_highest_filled_state_percent": {"C 2p": 51, "N 2p": 41, "O 2p": 3, "H 1s": 3, "the rest": 2}, "shares_of_the_lowest_empty_state_percent": {"C 2p": 66, "N 2p": 22, "H 1s": 4, "the rest": 7}}, "ground_state": {"method": "r²SCAN+rVV10", "program": "our DFT code", "energy_above_hull_meV_per_atom": 162, "magnetic_order": "none"}, "notes_on_the_results": {"notes": ["The remaining notes are on the crystal's structure and ground state.", "Its volume ends 7% smaller than in the measured structure from which it began. The calculation leaves out thermal and zero-point expansion."]}, "run_times": {"this_property": ["Our DFT code, r²SCAN+rVV10 single point with density of states (68 atoms, 72 k-points, 288-point k-mesh for the density of states): 2.2 min on 16 vCPUs (Intel Xeon)."]}}